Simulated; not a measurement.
{"formula": "BaGeSiS4", "space_group": "P2_1/m", "property": "point defect", "of": {"defect": "Si on Ge's site"}, "method": {"name": "HSE06 supercell at one k-point, with the atoms held where r²SCAN+rVV10 left them after a search in PBEsol, and corrected for its size", "program": "VASP 6.6.1, with our DFT code for the band gap and the permittivities, and pydefect 0.10.1 for the correction", "known_error": "This sort of defect wasn't checked systematically, but donors' levels deeper than 0.1 eV were 0.3 eV from measured ones on average, and anion vacancies' 0.5 eV."}, "notes": ["Charges from +2 to −2 were calculated, in a supercell of 56 atoms whose images lie 11.0 Å apart. There, at one k-point, VASP relaxed 17 defect structures with PBEsol, and then, with r²SCAN+rVV10, the best at each charge that the defect held. A relaxation stops, often at its first step in the second functional, once it is predicted to gain under 4 meV more in the first or 8 meV in the second, and that gain is counted. One that runs out of steps may have up to 50 meV left. The size correction (after Kumagai and Oba) uses a static permittivity of 7.6 to 13.4 by axis.", "VASP then ran HSE06 on six of the defect's structures and on the perfect cell, with the atoms held. Those are the states that were stable in r²SCAN or might become so, and the hybrid hasn't tested any other charge. The valence-band top is the perfect cell's highest level, moved by r²SCAN's step from its k-point to the true top, and the gap of 3.4 eV is HSE06's by our DFT code.", "An electron that might trap itself beside it wasn't sought. Only the nearest neighbours are listed, so longer bonds may be left out.", "The remaining notes are on the crystal's structure and ground state.", "The gap in r²SCAN+rVV10 is typically 20 to 30% too narrow, by our tests."], "caution": "Some of these results are doubtful; see the notes after them.", "structure": {"cell": {"a": 7.4, "b": 6.544, "c": 7.726, "beta": 108.05}, "sites": [["Ba", "2e", 0.0119, 0.25, 0.2468], ["Ge", "2e", 0.4877, 0.25, 0.2361], ["Si", "2e", 0.3089, 0.25, 0.7722], ["S", "2e", 0.0718, 0.25, 0.8645], ["S", "2e", 0.585, 0.25, 0.9694], ["S", "4f", 0.2857, 0.5049, 0.5933]], "relaxed_in": "r²SCAN+rVV10", "starting_structure": "a calculated one from the Alexandria database"}, "values": {"host_band_gap_eV": 3.4, "stable_charges": [2, 0], "further_charges_may_be_stable": true, "transition_levels": [{"charges": "+2/0", "above_valence_band_eV": 1.19, "below_conduction_band_eV": 2.21}]}, "ground_state": {"method": "r²SCAN+rVV10", "program": "our DFT code", "energy_above_hull_meV_per_atom": 30, "magnetic_order": "none"}, "notes_on_the_results": {"notes": ["The study in r²SCAN has these doubts. At a charge of −2, but for the move of the conduction-band bottom to HSE06's, electrons are bound hardly more deeply than in the perfect crystal, if at all, and may lie on the host. So that charge isn't counted. Whether a charge more negative than 0 is stable isn't known, since that turns on an energy that this method can't give. The hybrid ran only on its structures, so a level beside a charge of −2 isn't settled here either.", "As the Fermi level rises through the gap, the defect's charge goes from +2 to 0. (+2/0) lies 1.19 eV above the valence-band top and 2.21 eV below the conduction-band bottom. It takes more than one electron at once (negative U), and there the charge +1 lies 0.53 eV higher. No negative state was found to be stable in the gap (though the crossing (0/−2) lies only 0.05 eV inside the conduction band).", "Counting from the valence-band top, the study from r²SCAN+rVV10's energies, in the same gap, has (+2/0) at 1.05 eV; (0/−2) at 3.32 eV. Not all of that study's levels are settled.", "At a charge of 0, it has 3 S at 2.28 Å, where Ge had 3 S at 2.39 Å. At a charge of +2, it has 4 S at 2.13 to 2.16 Å, where Ge had 3 S at 2.39 Å, and lies 0.8 Å off the site, and one S atom has moved 1.5 Å towards the defect's site.", "HSE06 often makes so wide a gap too narrow, by a few tenths of an eV or, in the widest, by over 2 eV, so levels may lie further from one edge or both than is given, and one just inside the true gap may be missed."]}, "run_times": {"this_property": ["Our DFT code, r²SCAN single point (14 atoms, 24 k-points): 8 s on 4 vCPUs (Intel Xeon).", "Our DFT code, r²SCAN single point (14 atoms, 120 k-points): 7 s on 16 vCPUs (Intel Xeon).", "Our DFT code, r²SCAN single point with band energies, 2 runs (14 atoms, 24 k-points): 7 s (bands at 40 k-points) and 20 s (bands at 85 k-points) on 16 vCPUs (Intel Xeon).", "Our DFT code, r²SCAN single point with band energies, 3 runs (14 atoms): from 15 s (24 k-points, bands at 20 k-points) to 22 s (24 k-points, bands at 36 k-points) on 4 vCPUs (Intel Xeon), summing to 54 s.", "Our DFT code, HSE06 single point with band energies (14 atoms, 24 k-points, bands at 4 k-points): 6.1 min on 16 vCPUs (Intel Xeon).", "Our DFT code, r²SCAN DFPT Γ-point phonons, permittivity and Born charges with their ground state (14 atoms, 40 k-points, 144-point k-mesh for the field's response in a reduced basis): 6.1 min on 16 vCPUs (Intel Xeon).", "pydefect, finite-size charge corrections, 28 runs: 2 to 4 s each on 4 vCPUs (Intel Xeon), summing to 66 s.", "Its runs, timed or not, include those on the perfect crystal, and the semilocal search for the defect's structures."]}}